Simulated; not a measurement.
{"formula": "TmNpO4", "space_group": "R-3m", "property": "relaxed structure and formation energy", "method": {"name": "r²SCAN", "program": "our DFT code", "known_error": "On compounds of Pa to Cm in our tests, with or without rVV10, it missed over 50 measured formation enthalpies by 0.07 to 0.08 eV per atom and 147 volumes by 2.2% on average."}, "notes": ["A learned potential took the relaxation's first steps, and DFT finished it. No distortion of lower symmetry was looked for, except any that an order of spins or orbitals brings, so the crystal may be unstable against one.", "The hull is built from a list of measured and predicted phases of these elements, in the same method. Most of those were relaxed by a learned potential and then loosely by DFT, which in a few left the potential's cell as it was.", "A label such as O1 counts that element's sites, in the structure's order.", "Tm is calculated as trivalent, with its 4f electrons held in the core, so their moment and levels are left out. Its PAW file is pslibrary's, regenerated with an added f projector that was set by agreement with VASP.", "Holding 4f in the core leaves false steps in formation energy from one lanthanide to the next. In our tests against measurement, and relative to La₂O₃, the sesquioxides in plain r²SCAN are bound too weakly by 0.4 eV for each Pr, 0.25 for Nd and 0.1 for Sm, and too strongly by up to 0.1 for Tb to Er and 0.2 for Tm. Gd's and Lu's, with 4f in the valence, are 0.15 and 0.2 too weak on that scale. The steps are smaller in alloys. The energy above the hull mostly cancels these steps. A frozen 4f shell overstates the lanthanides' contraction. In our r²SCAN tests against measured cells, insulators' volumes were typically 2% too large with Pr or Nd and 1 to 2% too small with Dy to Tm, against 0.5% too large with Y, La or Lu. Tm's empty 4f level may really lie below the conduction band, and narrow the gap.", "A partly filled 5f shell has several states in r²SCAN, and a calculation can end in one that is up to 0.1 eV per atom above the lowest, with another gap and another ranking of the magnetic orders.", "The moments on neptunium are the spins alone, without the orbital moment, which opposes the spin and is usually as large or larger. The real moments on neptunium, and their order, may be quite different, or they may vanish.", "Neptunium has no stable isotope, so this crystal is radioactive.", "r²SCAN can choose the wrong magnetic order, or give one to a crystal that really has none."], "caution": "Some of these results are doubtful; see the notes after them.", "structure": {"cell": {"a": 3.823, "c": 17.576}, "sites": [["Tm", "3a", 0, 0, 0], ["Np", "3b", 0, 0, 0.5], ["O", "6c", 0, 0, 0.1299], ["O", "6c", 0, 0, 0.3796]], "relaxed_in": "r²SCAN", "before_relaxation": {"source": "a calculated one from the Alexandria database", "space_group": "R-3m", "cell": {"a": 3.816, "c": 17.845}, "sites": [["Tm", "3a", 0, 0, 0], ["Np", "3b", 0, 0, 0.5], ["O", "6c", 0, 0, 0.1297], ["O", "6c", 0, 0, 0.38]]}}, "values": {"formation_energy_eV_per_atom": -3.677, "energy_above_hull_meV_per_atom": 0, "band_gap_eV": 0.6, "gap_is_direct": false, "least_direct_gap_eV": 0.82, "density_g_per_cm3": 10.53, "volume_Å3_per_atom": 12.36, "magnetic_order_without_4f_moments": "ferromagnetic", "kind_of_order_is_decided_in_this_method": false, "net_moment_without_4f_moments_μB_per_formula_unit": 2.0, "dimensions_of_bonding": 3, "is_polar": false, "nearest_neighbours_Å": {"Np–O": 2.12, "Tm–O": 2.28}, "neighbours": {"Tm": "8 O (2 at 2.28 and 6 at 2.35 Å) [TmO₈ cube]", "Np": "8 O (2 at 2.12 and 6 at 2.30 Å) [NpO₈ cube]", "O1": "1 Tm at 2.28 Å and 3 Np at 2.30 Å", "O2": "1 Np at 2.12 Å and 3 Tm at 2.35 Å"}, "shortest_distances_of_other_pairs_Å": {"Tm–Np": 3.67, "Tm–Tm": 3.82, "Np–Np": 3.82}, "lowest_mixture_of_other_formulas": [{"formula": "Tm6NpO12", "space_group": "R-3", "share_of_atoms": 0.452, "formation_energy_eV_per_atom": -3.882, "structure_is_from": "Alexandria"}, {"formula": "Np2O5", "space_group": "C2/c", "share_of_atoms": 0.333, "formation_energy_eV_per_atom": -3.315, "structure_is_from": "the Materials Project"}, {"formula": "TmNp2O6", "space_group": "Immm", "share_of_atoms": 0.214, "formation_energy_eV_per_atom": -3.67, "structure_is_by_analogy": true}], "energy_above_that_mixture_meV_per_atom": -29}, "notes_on_the_results": {"notes": ["Opposed spins lay about as low or lower in the rougher runs, and that order may not have been relaxed in the structure by which parallel spins then gained, so the kind of order isn't decided.", "Through its 8 O, Tm shares edges with 6 Tm and 6 Np. Through its 8 O, Np shares edges with 6 Tm and 6 Np.", "The formation energy is relative to hcp Tm (taken without spin, though weak 5d moments would lower that metal by about 25 meV per atom in r²SCAN with 4f frozen), α-Np and O₂ molecules.", "Another structure of this formula, one built by analogy with a form of TmPaO₄, in space group P4/mmm, lies 13 meV per atom above the crystal.", "A distortion to a lower symmetry strains the crystal by up to 2.2% and shifts atoms by up to 0.02 Å, which is averaged out in the structure that is given. Before that averaging, Np has 8 O (2 at 2.12, 2 at 2.24 and 4 at 2.33 Å).", "The band gap is indirect, from Γ to a point near k = (0.23, 0, 1.34). Both edges of the gap belong to the majority spin. The least direct gap within one spin lies at a point near k = (0, 0.3, 1.41). r²SCAN puts the filled 5f levels of neptunium too high and the empty ones too low, so the real gap may be much wider than r²SCAN's, as it was by 1.5 to 2 eV in our tests of three dioxides. Here k is in the reciprocal axes of the conventional cell.", "Its bands and formation energy have no values with spin–orbit coupling, since VASP, which has to add it for this crystal, doesn't find our DFT code's gap, or its lack of one."]}, "run_times": {"relaxation_and_ground_state": ["The learned potential PET-OMat, first guess at the structure, which DFT may not use (6 atoms): 9 s on 4 vCPUs (AMD EPYC).", "Our DFT code, r²SCAN single point, 12 runs: from 7 s (6 atoms, 196 k-points, light settings) to 71 s (6 atoms, 500 k-points, spin-polarised) on 4 vCPUs (Intel Xeon), summing to 6.3 min.", "Our DFT code, r²SCAN single point, 12 runs (spin-polarised): from 23 s (12 atoms, 98 k-points, light settings) to 2.0 min (24 atoms, 64 k-points, light settings) on 16 vCPUs, summing to 10 min.", "Our DFT code, r²SCAN relaxation (6 atoms, 256 k-points, spin-polarised, 9 steps): 66 s on 4 vCPUs (Intel Xeon).", "Our DFT code, r²SCAN relaxation, 3 runs (spin-polarised): from 66 s (12 atoms, 128 k-points, 9 steps) to 6.3 min (24 atoms, 216 k-points, 7 steps) on 16 vCPUs (Intel Xeon), summing to 10 min.", "Our DFT code, r²SCAN single point with band energies (6 atoms, 500 k-points, bands at 432 k-points, spin-polarised): 26 s on 16 vCPUs (Intel Xeon).", "Our DFT code, r²SCAN single point with band energies (6 atoms, 500 k-points, bands at 27 k-points, spin-polarised): 59 s on 4 vCPUs (Intel Xeon)."]}}